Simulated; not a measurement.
{"series": "Loss of I from MI5 as a radical, in the gas", "what_changes": "the central atom, M", "about": "These values are gathered from the members' own records, and the series may have further members that aren't given here. A pair of members is compared in the methods that have both. The methods disagree on it if two put it in opposite orders, each by more than any stated margin, and it's otherwise too close to tell if one is within that margin. Signs are counted likewise. A percentage is null where the mean size is within the margin. Agreement between methods doesn't show that they're right.", "quantities": [{"quantity": "the reaction's enthalpy at 298 K, in kJ/mol", "methods_and_checks": ["Single points, in Gaussian bases, on PBE0-D3(BJ) structures, with shared vibrational and spin–orbit terms. CCSD(T) is in a triple-zeta basis, with MP2's correction to quadruple zeta. A member may never have been made. The check that follows covers only the members that are marked as within it. On 30 measured transition metals' bond enthalpies (nearly all to F, Cl or methyl, and none of them to Zr or Hf), ωB97M-V is off by a mean of 18 kJ/mol (4.8%), and passes the marks that were set beforehand."], "members": [{"member": "NbI5", "note": "ωB97M-V's reaction energy is 37 kJ/mol below CCSD(T)'s 159 (both electronic), so the main value is unsure.", "ωB97M-V": 93.6, "PBE0-D3(BJ)": 133.0, "r²SCAN-D4": 139.8, "ωB97M(2)": 138.0, "CCSD(T)": 131.1}, {"member": "TaI5", "note": "It's within the check. ωB97M-V's reaction energy is 31 kJ/mol below CCSD(T)'s 212 (both electronic), so the main value is unsure.", "ωB97M-V": 150.9, "PBE0-D3(BJ)": 185.7, "r²SCAN-D4": 184.7, "ωB97M(2)": 187.3, "CCSD(T)": 181.5}, {"member": "MoI5", "note": "It's within the check. ωB97M-V's reaction energy is 40 kJ/mol below CCSD(T)'s 94 (both electronic), so the main value is unsure.", "ωB97M-V": 31.0, "PBE0-D3(BJ)": 67.6, "r²SCAN-D4": 69.5, "ωB97M(2)": 83.3, "CCSD(T)": 70.6}, {"member": "WI5", "note": "It's within the check. ωB97M-V's reaction energy is 33 kJ/mol below CCSD(T)'s 141 (both electronic), so the main value is unsure.", "ωB97M-V": 85.8, "PBE0-D3(BJ)": 119.6, "r²SCAN-D4": 114.0, "ωB97M(2)": 130.1, "CCSD(T)": 118.7}, {"member": "ReI5", "note": "It's within the check. ωB97M-V's reaction energy is 29 kJ/mol below CCSD(T)'s 160 (both electronic), so the main value is unsure. In ωB97M-V the doublet of ReI4 is only 18 kJ/mol higher, which is too little to be sure of its spin.", "ωB97M-V": 104.4, "PBE0-D3(BJ)": 138.2, "r²SCAN-D4": 140.8, "ωB97M(2)": 146.6, "CCSD(T)": 133.1}], "agreement": {"margin": 4.0, "all methods": {"on_each_member's_sign": {"agree": 5, "disagree": 0}, "on_each_pair's_order": {"agree": 9, "disagree": 0, "too_close_to_tell": 1}}, "PBE0-D3(BJ) against ωB97M-V": {"on_each_member's_sign": {"agree": 5, "disagree": 0}, "on_each_pair's_order": {"agree": 10, "disagree": 0}, "mean_difference": 35.7, "mean_absolute_difference_as_percent_of_the_mean_size": 38.3, "mean_absolute_difference_in_changes_between_members_as_percent_of_their_mean_size": 5.4}, "r²SCAN-D4 against ωB97M-V": {"on_each_member's_sign": {"agree": 5, "disagree": 0}, "on_each_pair's_order": {"agree": 9, "disagree": 0, "too_close_to_tell": 1}, "mean_difference": 36.6, "mean_absolute_difference_as_percent_of_the_mean_size": 39.3, "mean_absolute_difference_in_changes_between_members_as_percent_of_their_mean_size": 15.8}, "ωB97M(2) against ωB97M-V": {"on_each_member's_sign": {"agree": 5, "disagree": 0}, "on_each_pair's_order": {"agree": 10, "disagree": 0}, "mean_difference": 43.9, "mean_absolute_difference_as_percent_of_the_mean_size": 47.2, "mean_absolute_difference_in_changes_between_members_as_percent_of_their_mean_size": 13.2}, "CCSD(T) against ωB97M-V": {"on_each_member's_sign": {"agree": 5, "disagree": 0}, "on_each_pair's_order": {"agree": 9, "disagree": 0, "too_close_to_tell": 1}, "mean_difference": 33.9, "mean_absolute_difference_as_percent_of_the_mean_size": 36.4, "mean_absolute_difference_in_changes_between_members_as_percent_of_their_mean_size": 11.1}}}, {"quantity": "the length of the bond that breaks, in Å", "methods_and_checks": ["Relaxed in PBE0-D3(BJ), in the DFT code. On 33 measured gas-phase bond lengths, PBE0-D3(BJ) is off by a mean of 0.009 Å (0.5%), and passes the marks that were set beforehand."], "members": [{"member": "NbI5", "PBE0-D3(BJ)": 2.694}, {"member": "TaI5", "PBE0-D3(BJ)": 2.693}, {"member": "MoI5", "PBE0-D3(BJ)": 2.642}, {"member": "WI5", "PBE0-D3(BJ)": 2.655}, {"member": "ReI5", "PBE0-D3(BJ)": 2.653}]}]}